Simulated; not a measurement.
{"formula": "Ga5Al2", "space_group": "C2/c", "property": "plasma frequency and Fermi velocity", "method": {"name": "r²SCAN", "program": "The DFT code and BoltzTraP2 26.3.1", "known_error": "In our tests on 28 metals, its plasma frequencies missed the measured ones by 13% in the median and were mostly too high, most of all in the magnets Fe and FeSn, at 1.7 and 2.6 times the measured."}, "notes": ["The sums over the Fermi surface are at 300 K, without spin–orbit coupling. The plasma frequency is Drude's, unscreened. All electrons are taken to have one mean free path λ, which isn't calculated. Correlations that make electrons heavier are left out."], "caution": "Some of these results are doubtful; see the notes after them.", "structure": {"cell": {"a": 11.897, "b": 4.235, "c": 9.992, "beta": 95.49}, "sites": [["Ga", "4e", 0, 0.1176, 0.25], ["Ga", "8f", 0.1403, 0.1259, 0.971], ["Ga", "8f", 0.2146, 0.3677, 0.325], ["Al", "8f", 0.0696, 0.3812, 0.6141]], "relaxed_in": "r²SCAN", "starting_structure": "a calculated one from the Alexandria database"}, "values": {"plasma_frequency_eV": 8.53, "rms_fermi_velocity_1e5_m_per_s": 11.6, "resistivity_times_mean_free_path_1e-16_ohm_m2": 8.43, "lowest_plasma_frequency_eV": 7.41, "highest_plasma_frequency_eV": 9.32, "resistivity_times_mean_free_path_along_best_axis_1e-16_ohm_m2": 7.24, "resistivity_times_mean_free_path_along_worst_axis_1e-16_ohm_m2": 10.6}, "ground_state": {"method": "r²SCAN", "program": "dft", "energy_above_hull_meV_per_atom": 112, "magnetic_order": "none"}, "notes_on_the_results": {"notes": ["The plasma frequency is 9.32 eV at 4° from c, 8.74 at 4° from the normal to the bc plane and 7.41 along b, with a root mean square of 8.53. On their own k-mesh, these sums have 0.37 states per eV and atom at the Fermi level.", "The resistivity times λ is 7.24 × 10⁻¹⁶ Ω m² at 13° from c, 8.08 at 13° from the normal to the bc plane and 10.6 along b, with a harmonic mean of 8.43.", "These figures aren't quite converged: between the two densest k-meshes that were used, the lowest, the middle and the highest plasma frequency differ by 0.33, 0.30 and 0.24 eV, and their root mean square by 3%.", "A check of the slopes at some points suggests that the interpolation makes the plasma frequency about 5% too low."]}, "run_times": {"this_property": ["r²SCAN single point with band energies, 20 runs (14 atoms, 200 k-points): from 14 s (bands at 111 k-points) to 82 s (bands at 1,824 k-points) on 16 vCPUs, summing to 16 min.", "BoltzTraP2, band interpolation and Boltzmann transport, 4 runs (14 atoms, 8 bands): from 13 s (111 irreducible k-points) to 32 s (1,840 irreducible k-points) on 4 vCPUs (AMD EPYC), summing to 80 s.", "BoltzTraP2, band interpolation and Boltzmann transport, 2 runs (14 atoms, 8 bands): 1.7 min (4,974 irreducible k-points) and 14 min (14,594 irreducible k-points) on 32 vCPUs (AMD EPYC).", "Together these used 13 vCPU-hours."]}}